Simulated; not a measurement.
{"material": "amorphous SiO₂/largely crystalline HfO₂ with an oxide layer of W, at 3.6×10¹⁴ cations/cm²", "family": "thinner and thicker dipole layers between amorphous silica and largely crystalline hafnia", "design": {"dopant": "W", "codopant": null, "share": 50, "cations": 4}, "added_cations_1e14_per_cm2": {"W": 3.63}, "method": "Learned potentials made this structure. NEP89 quenched the two films, and PET-MAD relaxed them, and then, with every mass set to 25 u, melted the middle of the stack at 5000 K, held it at 3200 K for 4.5 ps, cooled it to 1400 K in 9 ps and then to 100 K, and relaxed it. r²SCAN at 500 eV (PAW, Γ point, dipole correction) then relaxed it for up to 12 steps, towards 0.12 eV/Å. Atoms tagged 0 stayed where the potentials put them, and those tagged 2 moved as one body. The undoped stacks' and crystalline oxides' values were calculated beforehand in the DFT code, with the same PAW files. A threshold shift is the vacuum step of a blank, which is the same stack with a layer of HfO₂, less this stack's. The blank's layer has as many cations as this one. What HSE06 adds to the blank is taken from a blank with eight. No cell was tested for whether bonds still join the silica to the hafnia.", "check_against_measurements": "At this dose the method failed its check. With La, Al and Y, mean shifts from the blank were 0.165 V off, where predicting no shift gives 0.166, though the three came out in the measured order. From the stack with no layer, which wasn't the check's zero, they were 0.05 V off. The measured values were interpolated or scaled from other doses, and the other elements and quantities are unchecked at this one. No measured shift was compared for W.", "limits": "There is no silicon channel, gate metal or fixed charge, and the layer was put at the interface by hand. The potentials have no explicit long-range electrostatics. PET-MAD's energies favour large dipoles more than r²SCAN's do, so it probably exaggerates differences between layers. The slab's free faces can set its gap. The melt's height is fixed by an assumed volume for each oxide, which the added thickness mostly repeats.", "note": "This is one small glass. Its step scatters from glass to glass by 0.6 to 1.2 V, depending on the layer, so only the mean of many is a prediction. A state's shares are as the DFT code divides it among the atoms, and another division would give other shares.", "zero_of_the_shifts": "The blank only adds HfO₂ to HfO₂, which should shift nothing, yet its vacuum step lies 0.21 ± 0.05 V from that of the stack with no layer, for an unknown cause. So the zero of these shifts is unsure by about that much, and those from the blank were mostly more negative than the measured ones. This layer's mean shift is negative from the blank and positive from the stack with no layer, so the calculation doesn't show which way it moves a threshold.", "threshold_shift_of_all_cells_V": {"mean": -0.189, "standard_error": 0.075, "cells": 126, "mean_from_the_stack_with_no_layer": 0.023}, "r2SCAN": {"vacuum_step_hafnia_less_silica_eV": -1.313, "slab_gap_eV": 3.022, "highest_filled_state_shares": {"Si": 0.0, "O": 0.94, "Hf": 0.06, "W": 0.0}, "lowest_empty_state_shares": {"Si": 0.0, "O": 0.39, "Hf": 0.08, "W": 0.53}, "threshold_shift_V": -0.66, "largest_force_left_eV_per_angstrom": 0.067, "dopants": {"W": {"effective_coordination_number": 4.51, "oxygen_bond_angstrom": 1.833, "share_of_its_oxygens_on_Si": 0.25, "share_of_its_oxygens_on_Hf": 0.65}}, "Si_O_Si_bridges": 43, "oxygens_on_one_Si": 10, "O_O_bonds": 0}, "structure_from_the_learned_potentials": {"cell_angstrom": [10.5, 10.5, 29.0], "elements": "Si O O O O O Si Si Si O O Si O O O O Si O Si O O Si Si O O O Si O O Si O O Si Si O Si O Si O O Si Si Si O O O O O Si O O O O O O O O O Si O O O Si O Si O Si O O O Si O Hf Hf Hf O O O O O O O O O O O O Hf Hf Hf O O Hf Hf Hf O Hf Hf O Hf Hf O O O O O Hf O O O Hf Hf O Hf O O O Hf O Hf O O O O O O O O Hf O O O O O O Hf Hf Hf O Hf O O O O O O O W O W O O W O O O W O O O", "tags": "1110001011101001010110000001010001111000110010010101001010110110100101012222112221122111111211222121212111221111211122122111122222122121222111221111111111111111", "positions_angstrom": [[9.724, 5.252, 12.882], [8.736, 5.075, 10.002], [4.539, 10.124, 10.155], [1.648, 9.165, 5.765], [3.771, 7.743, 5.387], [7.476, 1.032, 6.028], [3.657, 9.312, 16.368], [8.667, 5.42, 8.441], [7.5, 5.09, 11.063], [10.181, 1.694, 12.553], [6.392, 3.931, 10.832], [5.131, 8.196, 6.174], [0.555, 0.524, 14.613], [7.151, 5.95, 8.322], [3.136, 3.356, 7.331], [6.866, 6.58, 11.012], [9.757, 3.975, 6.419], [8.189, 4.887, 12.5], [4.71, 3.02, 7.303], [6.017, 5.43, 16.197], [1.88, 4.251, 9.632], [0.182, 9.459, 6.381], [2.316, 7.725, 6.084], [6.136, 0.165, 8.051], [9.752, 8.157, 6.044], [8.655, 4.036, 7.608], [6.038, 0.501, 6.491], [1.869, 0.738, 11.473], [9.465, 2.635, 5.614], [1.716, 4.579, 11.258], [4.958, 1.707, 6.365], [1.26, 6.576, 5.664], [10.224, 6.617, 6.229], [4.08, 8.855, 11.039], [1.452, 2.817, 15.295], [5.602, 2.602, 10.357], [4.386, 6.628, 14.31], [5.891, 5.716, 7.333], [1.317, 1.88, 8.632], [0.708, 3.971, 7.136], [6.083, 10.413, 9.632], [2.926, 1.866, 11.987], [0.189, 0.71, 8.791], [9.818, 6.382, 7.8], [7.888, 8.551, 12.536], [0.458, 9.828, 7.957], [9.933, 0.17, 5.665], [6.546, 1.278, 10.386], [9.016, 1.282, 6.382], [2.331, 10.204, 16.352], [6.062, 6.858, 6.159], [10.197, 0.359, 10.265], [9.345, 1.273, 8.002], [4.539, 5.926, 8.224], [3.657, 7.649, 10.042], [2.402, 7.455, 7.694], [2.582, 5.796, 11.908], [9.585, 5.311, 5.491], [0.295, 0.386, 11.76], [2.073, 3.237, 12.133], [4.741, 8.423, 7.745], [5.337, 8.393, 11.974], [9.334, 8.464, 13.255], [5.104, 2.772, 8.847], [6.832, 8.138, 11.399], [5.697, 9.625, 5.668], [1.774, 3.389, 8.201], [0.206, 5.023, 11.613], [5.662, 4.224, 6.733], [4.238, 2.314, 11.173], [3.788, 7.325, 8.501], [6.978, 9.128, 10.103], [4.43, 4.48, 23.173], [7.93, 9.733, 23.191], [6.179, 1.816, 22.076], [7.93, 0.701, 21.799], [6.031, 4.265, 19.296], [4.792, 6.674, 17.917], [6.181, 8.438, 23.56], [4.43, 3.227, 21.588], [7.933, 8.482, 21.606], [1.361, 10.111, 19.099], [10.045, 0.058, 17.005], [6.177, 5.628, 23.605], [6.176, 0.382, 23.612], [6.231, 0.7, 15.987], [6.081, 9.62, 19.666], [2.857, 2.803, 16.739], [4.608, 8.158, 19.405], [6.805, 5.787, 18.117], [0.721, 5.311, 19.01], [4.43, 0.7, 21.791], [4.421, 3.064, 19.499], [0.847, 7.247, 19.103], [4.429, 9.735, 23.188], [0.929, 0.701, 21.792], [0.929, 4.482, 23.178], [6.023, 0.523, 18.198], [4.432, 8.48, 21.604], [7.926, 8.564, 19.383], [7.928, 4.48, 23.176], [7.977, 7.275, 17.908], [2.679, 0.384, 23.609], [6.105, 1.809, 19.902], [2.97, 3.989, 18.406], [8.355, 4.521, 18.287], [2.681, 7.07, 22.085], [9.676, 3.188, 23.551], [9.227, 10.207, 19.528], [1.075, 2.169, 17.893], [1.167, 3.48, 19.472], [0.714, 9.137, 15.733], [9.682, 8.441, 23.561], [7.832, 3.021, 19.329], [9.604, 7.447, 19.999], [0.586, 7.968, 17.312], [7.93, 5.956, 21.793], [9.679, 1.819, 22.08], [3.282, 7.737, 16.3], [9.681, 7.072, 22.086], [2.681, 5.629, 23.606], [2.76, 7.413, 19.865], [9.874, 2.217, 19.798], [6.284, 7.094, 19.913], [2.651, 2.169, 20.087], [2.681, 3.189, 23.544], [0.925, 3.228, 21.594], [9.68, 0.384, 23.613], [2.68, 1.818, 22.074], [7.929, 3.229, 21.591], [4.367, 1.814, 17.881], [9.679, 5.629, 23.606], [0.931, 5.953, 21.792], [10.156, 4.127, 13.963], [0.93, 8.479, 21.604], [8.189, 0.202, 16.043], [0.929, 9.735, 23.187], [6.18, 7.071, 22.084], [6.178, 3.186, 23.545], [2.813, 7.26, 13.202], [7.514, 9.669, 17.554], [8.975, 1.988, 15.274], [4.431, 5.954, 21.787], [2.68, 8.441, 23.558], [4.502, 9.494, 17.747], [3.48, 1.18, 13.346], [6.219, 1.173, 13.389], [10.497, 2.221, 14.36], [1.412, 7.901, 14.363], [4.948, 0.976, 14.512], [7.749, 1.676, 17.858], [4.464, 9.681, 14.981], [4.356, 6.144, 16.08], [3.229, 4.805, 16.058], [2.91, 8.885, 12.126], [10.368, 9.452, 12.432], [0.038, 0.605, 18.685], [9.173, 9.129, 14.791], [4.368, 2.465, 15.366], [9.738, 6.869, 13.26]]}, "structure_after_r2SCAN": {"cell_angstrom": [10.5, 10.5, 29.0], "elements": "Si O O O O O Si Si Si O O Si O O O O Si O Si O O Si Si O O O Si O O Si O O Si Si O Si O Si O O Si Si Si O O O O O Si O O O O O O O O O Si O O O Si O Si O Si O O O Si O Hf Hf Hf O O O O O O O O O O O O Hf Hf Hf O O Hf Hf Hf O Hf Hf O Hf Hf O O O O O Hf O O O Hf Hf O Hf O O O Hf O Hf O O O O O O O O Hf O O O O O O Hf Hf Hf O Hf O O O O O O O W O W O O W O O O W O O O", "tags": "1110001011101001010110000001010001111000110010010101001010110110100101012222112221122111111211222121212111221111211122122111122222122121222111221111111111111111", "positions_angstrom": [[9.857, 5.202, 12.908], [8.822, 5.062, 9.988], [4.654, 10.122, 10.213], [1.648, 9.165, 5.765], [3.771, 7.743, 5.387], [7.476, 1.032, 6.028], [3.992, 9.217, 16.321], [8.667, 5.42, 8.441], [7.621, 5.085, 11.084], [10.359, 1.648, 12.619], [6.475, 3.969, 10.808], [5.131, 8.196, 6.174], [0.81, 0.494, 14.653], [7.151, 5.95, 8.322], [3.136, 3.356, 7.331], [7.059, 6.602, 11.034], [9.757, 3.975, 6.419], [8.322, 4.836, 12.51], [4.71, 3.02, 7.303], [6.429, 5.363, 16.136], [1.938, 4.219, 9.639], [0.182, 9.459, 6.381], [2.316, 7.725, 6.084], [6.136, 0.165, 8.051], [9.752, 8.157, 6.044], [8.655, 4.036, 7.608], [6.038, 0.501, 6.491], [2.04, 0.688, 11.514], [9.465, 2.635, 5.614], [1.826, 4.518, 11.273], [4.958, 1.707, 6.365], [1.26, 6.576, 5.664], [10.224, 6.617, 6.229], [4.2, 8.83, 11.068], [1.727, 2.812, 15.326], [5.694, 2.63, 10.332], [4.68, 6.439, 14.228], [5.891, 5.716, 7.333], [1.317, 1.88, 8.632], [0.708, 3.971, 7.136], [6.173, 10.428, 9.637], [3.094, 1.822, 12.032], [0.189, 0.71, 8.791], [9.818, 6.382, 7.8], [8.06, 8.574, 12.543], [0.458, 9.828, 7.957], [9.933, 0.17, 5.665], [6.653, 1.318, 10.331], [9.016, 1.282, 6.382], [2.641, 10.071, 16.309], [6.062, 6.858, 6.159], [10.309, 0.371, 10.301], [9.345, 1.273, 8.002], [4.539, 5.926, 8.224], [3.71, 7.67, 10.044], [2.402, 7.455, 7.694], [2.724, 5.726, 11.903], [9.585, 5.311, 5.491], [0.456, 0.362, 11.783], [2.202, 3.181, 12.159], [4.741, 8.423, 7.745], [5.486, 8.355, 11.96], [9.51, 8.432, 13.26], [5.104, 2.772, 8.847], [6.997, 8.162, 11.403], [5.697, 9.625, 5.668], [1.774, 3.389, 8.201], [0.321, 4.968, 11.626], [5.662, 4.224, 6.733], [4.379, 2.32, 11.208], [3.788, 7.325, 8.501], [7.106, 9.167, 10.109], [4.785, 4.371, 23.188], [8.285, 9.624, 23.206], [6.535, 1.707, 22.092], [8.285, 0.592, 21.814], [6.372, 4.156, 19.255], [5.16, 6.59, 17.863], [6.537, 8.329, 23.576], [4.786, 3.118, 21.604], [8.289, 8.373, 21.621], [1.698, 10.004, 19.109], [10.365, -0.053, 17.029], [6.533, 5.518, 23.621], [6.532, 0.273, 23.628], [6.544, 0.639, 15.96], [6.4, 9.503, 19.662], [3.162, 2.733, 16.761], [4.959, 8.029, 19.381], [7.18, 5.683, 18.084], [1.082, 5.214, 19.045], [4.785, 0.591, 21.806], [4.761, 2.961, 19.506], [1.202, 7.151, 19.115], [4.784, 9.625, 23.203], [1.285, 0.592, 21.807], [1.285, 4.373, 23.194], [6.328, 0.416, 18.205], [4.787, 8.371, 21.62], [8.272, 8.46, 19.392], [8.284, 4.371, 23.192], [8.333, 7.184, 17.907], [3.035, 0.275, 23.624], [6.435, 1.698, 19.913], [3.295, 3.886, 18.44], [8.719, 4.416, 18.309], [3.037, 6.961, 22.101], [10.032, 3.079, 23.567], [9.562, 10.112, 19.552], [1.406, 2.061, 17.919], [1.502, 3.376, 19.5], [0.994, 9.039, 15.732], [10.038, 8.332, 23.577], [8.161, 2.921, 19.336], [9.955, 7.345, 20.008], [0.953, 7.876, 17.322], [8.286, 5.847, 21.808], [10.034, 1.71, 22.096], [3.678, 7.64, 16.193], [10.036, 6.962, 22.102], [3.037, 5.52, 23.621], [3.121, 7.294, 19.87], [10.21, 2.112, 19.813], [6.64, 6.972, 19.91], [3.0, 2.07, 20.105], [3.036, 3.08, 23.559], [1.28, 3.119, 21.61], [10.036, 0.274, 23.628], [3.035, 1.708, 22.09], [8.284, 3.119, 21.606], [4.683, 1.719, 17.887], [10.035, 5.52, 23.622], [1.287, 5.844, 21.808], [10.33, 4.094, 13.993], [1.285, 8.37, 21.62], [8.494, 0.163, 16.077], [1.285, 9.626, 23.202], [6.536, 6.962, 22.1], [6.534, 3.077, 23.561], [3.05, 7.151, 13.218], [7.836, 9.59, 17.564], [9.283, 1.982, 15.394], [4.786, 5.844, 21.803], [3.035, 8.332, 23.574], [4.812, 9.391, 17.72], [3.705, 1.147, 13.378], [6.457, 1.221, 13.347], [10.76, 2.197, 14.412], [1.644, 7.758, 14.383], [5.229, 0.952, 14.499], [8.066, 1.576, 17.876], [4.794, 9.641, 14.95], [4.755, 6.042, 16.02], [3.604, 4.724, 16.117], [3.074, 8.818, 12.202], [10.552, 9.413, 12.439], [0.374, 0.499, 18.7], [9.417, 9.076, 14.803], [4.669, 2.418, 15.389], [9.869, 6.827, 13.264]]}, "run_times": ["melt and quench of 2 cells with the learned potential PET-MAD, 64 runs (160 atoms): 2,167 to 4,503 s each on 4 vCPUs (AMD EPYC, Intel Xeon).", "r²SCAN relaxation, 128 runs (160 atoms): 120 to 863 s each on 16 vCPUs (AMD EPYC, Intel Xeon).", "HSE06 single point, 4 runs (160 atoms): 440 to 1,287 s each on 16 vCPUs (AMD EPYC, Intel Xeon)."]}